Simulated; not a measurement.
{"formula": "CdFe2O4", "space_group": "Fd-3m", "property": "relaxed structure and ground state", "method": {"name": "LAK", "program": "VASP 6.6.1", "in_general": "The crystal is relaxed with density functional theory in VASP, a plane-wave PAW code, using LAK, a meta-GGA functional, with spin. DFT starts from a learned potential's guess (PET-MAD or PET-OMat) where that lies near the starting structure, and from the starting structure too where the guess goes far. A few collinear magnetic orders are tried wherever a moment survives, and the relaxation keeps the starting symmetry unless such an order lowers it. All this is at 0 K, for perfectly ordered crystals, without zero-point energy, spin–orbit coupling, a Hubbard U or long-range dispersion forces. VASP gives the energies, forces and stresses, and our own optimiser moves the atoms and the cell, with the stress corrected for the finite cutoff."}, "structure": {"origin_choice": 2, "cell": {"a": 8.801}, "sites": [["Cd", "8a", 0.125, 0.125, 0.125], ["Fe", "16d", 0.5, 0.5, 0.5], ["O", "32e", 0.2679, 0.2679, 0.2679]], "relaxed_in": "LAK", "starting_structure": "a calculated one from the Materials Project", "before_relaxation": {"space_group": "Fd-3m", "origin_choice": 2, "cell": {"a": 8.736}, "sites": [["Cd", "8a", 0.125, 0.125, 0.125], ["Fe", "16d", 0.5, 0.5, 0.5], ["O", "32e", 0.2672, 0.2672, 0.2672]]}}, "values": {"volume_Å3_per_atom": 12.17, "density_g_per_cm3": 5.61, "formation_energy_eV_per_atom": -1.689, "band_gap_eV": 1.87, "least_direct_gap_eV": 1.93, "magnetic_order": "antiferromagnetic", "net_spin_moment_μB_per_formula_unit": 0.0, "largest_atomic_spin_moment_μB": 3.99}, "notes_on_the_results": {"notes": ["Relaxed CdFe₂O₄: space group Fd-3m, 14 atoms in the primitive cell, 12.17 Å³ per atom, 5.61 g/cm³", "Neighbours: Cd has 4 O at 2.18 Å [CdO₄ tetrahedron]. Fe has 6 O at 2.05 Å [FeO₆ octahedron, angles 81 to 99°]. O has 3 Fe at 2.05 Å and 1 Cd at 2.18 Å. The shortest Fe–Fe distance is 3.11 Å, Cd–Fe 3.65 Å and Cd–Cd 3.81 Å.", "Formation energy: −1.689 eV per atom, from hcp Cd (space group P6_3/mmc), ferromagnetic bcc Fe (space group Im-3m) and O₂ molecules.", "Magnetism: antiferromagnetic, with no net moment. Spins are opposed in 2/3 of the Fe–Fe pairs at 3.11 Å. The spins form (210) layers 1.0 Å apart, two up and two down. The moments within atomic spheres, whose radii are about 0.4 of each atom's shortest bond and so grow with it, are Fe ±3.99, O ±0.10 μB.", "This is the lowest state found from six collinear starts. On the structure relaxed from parallel spins, rougher runs with fewer k-points give the states these energies in meV per Fe, by the share of Fe–Fe pairs that are opposed: this order (2/3 at 3.12 Å and 1/3 at 5.40 Å), −30; 2/3 at 3.12 Å and 2/3 at 5.40 Å, −21; 1/3 at 3.12 Å and 2/3 at 5.40 Å, −20; half at 3.12 Å and half at 5.40 Å, −15.9; parallel, 0. With each relaxed and with the full k-points, this state lies 34 meV per Fe below parallel spins. The list leaves out the state without moments, which lies at +2074.", "This order strains the crystal by up to 0.6% and shifts atoms by up to 0.01 Å, which is averaged out in the structure above.", "Band gap (LAK): 1.87 eV, indirect. The least direct gap is 1.93 eV. That is in the zone of the magnetic cell, which is twice as large as the crystal's primitive cell and folds its bands."]}, "run_times": {"this_calculation": ["VASP, LAK single point, 10 runs: from 2.0 min (14 atoms, 3×3×3 k-mesh, light settings) to 20 min (28 atoms, 16 k-points, spin-polarised, light settings) on 4 vCPUs (AMD EPYC), summing to 90 min.", "VASP, LAK single point (28 atoms, 64 k-points, spin-polarised): 22 min on 16 vCPUs (AMD EPYC).", "The learned potential PET-OMat, finite-difference Hessian to precondition DFT's relaxation, 2 runs: 8 s (14 atoms) and 11 s (28 atoms) on 4 vCPUs (AMD EPYC).", "VASP, LAK relaxation, 2 runs (spin-polarised): 3.4 min (14 atoms, 3×3×3 k-mesh, 3 steps) and 33 min (28 atoms, 18 k-points, 4 steps) on 16 vCPUs (AMD EPYC).", "VASP, LAK single point with band energies (28 atoms, 64 k-points, bands at 79 k-points, spin-polarised): 63 min on 16 vCPUs (AMD EPYC).", "Together these used 38 vCPU-hours."]}}